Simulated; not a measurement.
{"formula": "Sb1.5Y0.5S3", "space_group": "Pnma", "property": "random alloy", "of": {"alloy": "(Sb1-xYx)2S3", "x": 0.25}, "method": {"name": "r²SCAN+rVV10 on a special quasirandom cell of 120 atoms, at 0 K and without the entropy of mixing; the gap is HSE06's without spin–orbit coupling, self-consistent on one k-point, plus what a dense mesh adds in the end members, and with degenerate band edges averaged", "program": "The DFT code, and icet 4.0 for the arrangement", "known_error": "In our tests on 150 semiconductors to which it gave 1 to 4 eV, HSE06 missed the measured gap by 0.3 eV on average, and was up to about 1 eV too narrow in ionic ones."}, "notes": ["Y is spread evenly over 2 kinds of site, though real atoms may prefer one.", "The formation energy is relative to hcp Y (ferromagnetic in r²SCAN+rVV10, unlike the real metal; the moments lower that metal by about 40 meV per Y atom), rhombohedral Sb and orthorhombic S₈.", "Coordinates of k are in the reciprocal axes of the conventional cell."], "structure": {"cell": {"a": 11.134, "b": 3.892, "c": 10.932}, "sites": [[{"Sb": 0.75, "Y": 0.25}, "4c", 0.0176, 0.25, 0.1758], [{"Sb": 0.75, "Y": 0.25}, "4c", 0.3394, 0.25, 0.9692], ["S", "4c", 0.048, 0.25, 0.6286], ["S", "4c", 0.2132, 0.25, 0.3078], ["S", "4c", 0.3779, 0.25, 0.5577]], "relaxed_in": "r²SCAN+rVV10", "starting_structure": "one between the relaxed Sb2S3 and Y2S3, both begun in the structure of Sb2S3, which is a measured one from the Crystallography Open Database"}, "values": {"band_gap_eV": 2.15, "band_gap_with_spin_orbit_eV": 2.07, "gap_type": "direct", "valence_top_at": "Γ", "conduction_bottom_at": "Γ", "gaps_to_the_conduction_edge_at_other_points_eV": {"zone-boundary point k = (0, 0, 0.5)": 2.21}, "bowing_at_this_x_eV": null, "end_members_gaps_in_this_structure_eV": {"Sb2S3": 1.82}, "mixing_energy_meV_per_atom": 20.5, "interaction_parameter_eV_per_shared_site": 0.274, "formation_energy_eV_per_atom": -0.826, "density_g_per_cm3": 4.53, "volume_Å3_per_atom": 23.69, "volume_above_vegards_law_percent": -0.7}, "ground_state": {"method": "r²SCAN+rVV10", "program": "dft", "energy_above_hull_meV_per_atom": 21}, "notes_on_the_results": {"notes": ["The gap with spin–orbit coupling is HSE06's, less the 0.08 eV that the coupling takes from r²SCAN+rVV10's gap in this cell.", "The bowing has no value, since the end members' structures differ too much. Taken as they stand, the gaps would give −1.75 eV.", "That figure is of the gap at Γ, which is 1.96 eV in Sb2S3 and 1.41 in Y2S3.", "In the form that it relaxes to, Y2S3 has a gap of 1.41 eV.", "Y2S3 keeps this space group, but differs much from Sb2S3 in its atoms' places or its cell's shape, and the mixing energy and Vegard's law are taken from that form.", "The structure is the supercell's average, in Sb2S3's symmetry, and the atoms lie up to 0.50 Å from its sites. A learned potential took the relaxation's first steps, and DFT finished it.", "Another structure of this formula, one from Alexandria in space group P2_1/m, lies 17 meV per atom below the crystal. That structure has a formation energy of −0.842 eV per atom and 24.4 Å³ per atom, and is listed with 20 atoms in its primitive cell. On its own mesh of k-points, that structure's gap is 1.1 eV in r²SCAN+rVV10.", "The Y₂S₃ on the hull lies 10 meV per atom below a measured form, which is in space group P2_1/m (COD 4030479)."]}, "run_times": {"this_property": ["r²SCAN+rVV10 single point, 2 runs (20 atoms): 5 s (12 k-points) and 15 s (20 k-points, spin-polarised) on 4 vCPUs (AMD EPYC).", "r²SCAN+rVV10 relaxation, 2 runs (20 atoms): 28 s (90 k-points, 5 steps) and 39 s (20 k-points, 8 steps) on 4 vCPUs.", "r²SCAN+rVV10 single point with band energies, 2 runs (20 atoms, 20 k-points): 4 s (bands at 17 k-points) and 9 s (bands at 59 k-points) on 16 vCPUs (AMD EPYC).", "r²SCAN+rVV10 single point with band energies, 2 runs (20 atoms, 20 k-points, bands at 8 k-points): 7 to 8 s each on 4 vCPUs (AMD EPYC).", "r²SCAN+rVV10+SOC single point with band energies (20 atoms, 12 k-points, bands at 13 k-points): 11 s on 16 vCPUs (AMD EPYC).", "The learned potential PET-MAD, first guess at the structure, which DFT may not use (20 atoms): 20 s on 4 vCPUs (AMD EPYC).", "r²SCAN+rVV10 single point, 4 runs (20 atoms): from 16 s (24 k-points, spin-polarised) to 24 s (48 k-points) on 4 vCPUs (AMD EPYC), summing to 78 s.", "r²SCAN+rVV10 single point, 3 runs (20 atoms): from 6 s (90 k-points) to 9 s (96 k-points) on 16 vCPUs (AMD EPYC), summing to 23 s.", "r²SCAN+rVV10 relaxation, 4 runs: from 7 s (20 atoms, 24 k-points, 4 steps) to 3.6 min (120 atoms, 2×2×2 k-mesh, 8 steps) on 16 vCPUs (AMD EPYC), summing to 4.1 min.", "r²SCAN+rVV10 single point with band energies, 3 runs: from 7 s (20 atoms, 72 k-points, bands at 4 k-points) to 40 s (120 atoms, 1 k-point, bands at 2 k-points) on 16 vCPUs (AMD EPYC), summing to 64 s.", "r²SCAN+rVV10 single point with band energies, 2 runs (20 atoms, 6 k-points, bands at 4 k-points): 10 to 12 s each on 4 vCPUs (AMD EPYC).", "The learned potential PET-MAD, relaxations of the shaken end members, with the choice of their supercell (120 atoms): 73 s on 4 vCPUs (AMD EPYC).", "HSE06 single point with band energies, 2 runs (20 atoms, bands at 4 k-points): 28 s (32 k-points) and 39 s (63 k-points) on 32 vCPUs (AMD EPYC).", "HSE06 single point with band energies, 2 runs (20 atoms, 6 k-points, bands at 4 k-points): 38 to 44 s each on 16 vCPUs (AMD EPYC).", "icet and the learned potential PET-MAD, search for a special quasirandom structure, and its relaxation to start DFT from (120 atoms): 3.0 min on 4 vCPUs (AMD EPYC).", "r²SCAN+rVV10+SOC single point with band energies, 3 runs: from 11 s (20 atoms, 6 k-points, bands at 4 k-points) to 2.0 min (120 atoms, 1 k-point, bands at 1 k-point) on 16 vCPUs (AMD EPYC), summing to 2.4 min.", "HSE06 single point with unfolded bands (120 atoms, 1 k-point, bands at 2 k-points): 23 min on 32 vCPUs (AMD EPYC).", "Together these used 16 vCPU-hours.", "Of these, the runs added for a random alloy's supercell (methods run: r²SCAN+rVV10, a learned potential, HSE06, r²SCAN+rVV10+SOC) used 16 vCPU-hours.", "A calculation may also rest on runs that weren't added for it.", "Its runs, timed or not, include those on its pure end members."]}}